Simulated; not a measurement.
{"formula": "Zn3Ga3Al2", "space_group": "P-1", "property": "Bader charges", "method": {"name": "r²SCAN, with Bader's analysis of the density", "program": "our DFT code", "known_error": "In our tests on over 100 crystals, our DFT code's and VASP's mean charges of an element differed by 0.01 e in the median, and by about 0.3 e at most, in perchlorates, where our DFT code's match a calculation with all the electrons."}, "notes": ["Sites are numbered by element in the order of the structure's list, and are given only where an element's atoms differ by 0.05 e or more.", "A Bader charge is not an oxidation state: in a salt it's usually smaller, and in an alloy it also counts how the atoms share the space.", "Our own script averages the atoms' charges, and gives any maximum of the density on a bond between two like atoms of a non-metal or metalloid to those atoms.", "Electrons between the atoms, as in an electride, count as an atom's unless the density has a maximum there."], "values": {"mean_charges_e": {"Zn": -0.13, "Ga": -0.3, "Al": 0.64}, "charges_of_unlike_sites_e": {"Zn1": 0.05, "Zn2": -0.22, "Ga1": -0.04, "Ga2": -0.43}, "mean_basin_volumes_Å3": {"Zn": 16.1, "Ga": 18.4, "Al": 13.2}}, "structure": {"cell": {"a": 4.105, "b": 3.974, "c": 8.102, "alpha": 81.5, "beta": 85.4, "gamma": 93.59}, "sites": [["Zn", "1a", 0, 0, 0], ["Zn", "2i", 0.1838, 0.6642, 0.7401], ["Ga", "1e", 0.5, 0.5, 0], ["Ga", "2i", 0.3107, 0.8486, 0.2586], ["Al", "2i", 0.2474, 0.2544, 0.501]], "relaxed_in": "r²SCAN", "starting_structure": "a calculated one from the Alexandria database"}, "ground_state": {"method": "r²SCAN", "program": "our DFT code", "energy_above_hull_meV_per_atom": 84, "magnetic_order": "none"}, "run_times": {"this_property": ["Our DFT code, r²SCAN single point with Bader charges (8 atoms, 700 k-points): 17 s on 16 vCPUs (AMD EPYC)."]}}